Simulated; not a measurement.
{"formula": "Hf4Ru5Sn", "space_group": "P4/mmm", "property": "plasma frequency and Fermi velocity", "method": {"name": "r²SCAN", "program": "The DFT code and BoltzTraP2 26.3.1", "known_error": "In our tests on 28 metals, its plasma frequencies missed the measured ones by 13% in the median and were mostly too high, most of all in the magnets Fe and FeSn, at 1.7 and 2.6 times the measured."}, "notes": ["BoltzTraP2 interpolated the bands from 1965 irreducible k-points. The sums over the Fermi surface are at 300 K, without spin–orbit coupling. The plasma frequency is Drude's, unscreened. All electrons are taken to have one mean free path λ, which isn't calculated. Correlations that make electrons heavier are left out."], "structure": {"cell": {"a": 3.234, "c": 16.016}, "sites": [["Hf", "2g", 0, 0, 0.1005], ["Hf", "2g", 0, 0, 0.3023], ["Ru", "1c", 0.5, 0.5, 0], ["Ru", "2h", 0.5, 0.5, 0.2013], ["Ru", "2h", 0.5, 0.5, 0.4012], ["Sn", "1b", 0, 0, 0.5]], "relaxed_in": "r²SCAN", "starting_structure": "a calculated one from the Alexandria database"}, "values": {"plasma_frequency_eV": 2.83, "rms_fermi_velocity_1e5_m_per_s": 6.28, "resistivity_times_mean_free_path_1e-16_ohm_m2": 41.6, "lowest_plasma_frequency_eV": 0.77, "highest_plasma_frequency_eV": 3.42, "resistivity_times_mean_free_path_along_best_axis_1e-16_ohm_m2": 28.5, "resistivity_times_mean_free_path_along_worst_axis_1e-16_ohm_m2": 500}, "ground_state": {"method": "r²SCAN", "program": "dft", "energy_above_hull_meV_per_atom": 55, "magnetic_order": "none"}, "notes_on_the_results": {"notes": ["The plasma frequency is 3.42 eV in the ab plane and 0.77 along c, with a root mean square of 2.83. On their own k-mesh, these sums have 0.13 states per eV and atom at the Fermi level.", "The resistivity times λ is 28.5 × 10⁻¹⁶ Ω m² in the ab plane and 500 along c, with a harmonic mean of 41.6."]}, "run_times": {"this_property": ["r²SCAN single point with band energies (10 atoms, 288 k-points, bands at 56 k-points): 27 s on 4 vCPUs (Intel Xeon).", "r²SCAN single point with band energies, 9 runs (10 atoms, 288 k-points): from 7 s (bands at 128 k-points) to 33 s (bands at 982 k-points) on 16 vCPUs, summing to 3.5 min.", "BoltzTraP2, band interpolation and Boltzmann transport, 5 runs (10 atoms, 11 bands): from 5 s (56 irreducible k-points) to 29 s (1,965 irreducible k-points) on 4 vCPUs (AMD EPYC), summing to 54 s.", "Together these used 61 vCPU-minutes."]}}